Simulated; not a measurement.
{"step": "Rh(MeCp)(chd)* → Rh(cyclo[CH2CHCHCHCHCH])(MeCp)* + H*", "covered_by": "CO*, 13 in the cell, or 7.3 a nm²", "abbreviations": {"MeCp": "methylcyclopentadienyl, C6H7", "chd": "1,3-cyclohexadiene, C6H8"}, "face": "Rh(211)", "about": "Part of a network of reactions for the thermal atomic layer deposition of Rh on itself. The slab was cut from the crystal at rev-vdW-DF2's lattice (a = 3.811 Å), and is 8.4 Å thick, with its lowest 50% of atoms held. It has (111) terraces three atoms wide, between (100) steps. In rev-vdW-DF2's tests of this slab with Cl, CO and an adatom, a finer k-mesh than the energies' moved an energy of adsorption by up to 0.02 eV (1.3%), a wider cell (where the site was the same) by 0.006 eV (0.4%), and more held layers by 0.03 eV (1.7%), where the percentages are of those energies' mean size. The clean slab has no moment in rev-vdW-DF2, but r²SCAN+rVV10 has a magnetic state that is 2 meV an atom lower, which isn't used.", "method": "Plane-wave PAW DFT in our DFT code. rev-vdW-DF2 made the structures and vibrations, from starts that learned potentials proposed, and r²SCAN+rVV10, optB88-vdW and RPBE are single points on those structures. optB88-vdW is close kin to rev-vdW-DF2, so their agreement shows little. RPBE has no dispersion, so it binds large fragments too weakly, to the slab and to each other. A star marks what is adsorbed. Energies are electronic, with no zero-point energy unless they say so. PET-MAD ran with D3 dispersion. The slab is Rh120, with its lowest 60 atoms held, in a cell of 1.78 nm² by 27.5 Å, with a dipole correction. Its k-mesh is 2×2 shifted for structures and 2×2 shifted for energies, which are extrapolated from a Gaussian smearing of 0.2 eV. Each energy had a search for lower electronic states. rev-vdW-DF2's also tested for a magnet, and the other methods have spin only where it found one. In a bond or a structure the slab's atoms are marked (s) and the layer's (l), and z is from the slab's highest atom under the layer alone. Atoms count as bonded within 1.22 times the sum of their covalent radii plus 0.1 Å, and hollows of different stacking aren't told apart. Wavenumbers are with the slab held still, so by the reduced mass the stretch of a bond to one of its atoms is too low, by up to about half where that atom is much the lighter. The layer is held still too, so the stretch of a heavy atom's bond to one of its light atoms can be several times too low. The layer's copies are spectators, and whatever the equation names is added to them. Every structure has that same count, which stay whole on the slab but are arranged anew, and its energy is taken against the layer alone, as its own search arranged it, which needn't be the lowest way. What is added can squeeze the spectators into the rest of a small cell, which can cost more than on a wide face at this coverage. Only a metal atom that is added, bare or in a complex, may bond to spectators, and not if one of its ligands is their like. Any other bond to one counts as another species, and so as another step. Whether such a layer would form, or last at a process's temperature, isn't tested here. Each reactant and product is at its lowest found, in a cell of its own with the whole layer. But Rh(MeCp)(chd)* was sought by landing the free molecule, so a lower form may lie behind a barrier. A path may pass through such a form, and the values still count from the given one.", "the_layer_alone_in_rev-vdW-DF2": {"copies_by_their_bonds": {"C to 2 Rh": 9, "C to 3 Rh": 4}}, "search": "The learned potential PET-MAD began 18 scans and 40 guesses with the bonds half made, tried tops in 160 further arrangements of the spectators, and refined the lowest. DFT tried 3 of its lowest paths, and a lower one may exist. Moves between sites, of the spectators too, are taken to be faster than the step.", "known_errors": ["Against 15 barriers of small molecules on Ru, Rh, Ir and NiAl, derived from measurements (three are those of functionals that match molecular beams, one of them RPBE), the mean absolute error was 0.41 eV (46% of the mean size) in rev-vdW-DF2, 0.50 (55%) in r²SCAN+rVV10, 0.35 (39%) in optB88-vdW and 0.16 (18%) in RPBE. On average rev-vdW-DF2 put the 7 from the gas 0.56 eV (77%) too low, the 5 splittings on the surface 0.29 eV (31%) too low and the 3 recombinations 0.28 eV (22%) too high. In rev-vdW-DF2, 29 differences between them of over 0.2 eV (0.87 on average) were 58% off, and 86% had the right sign. So rev-vdW-DF2 missed our pass mark (0.2 eV and 25%, with differences under 50% off and 85% right in sign). RPBE met it. Trends between faces are barely tested. No measured case had a halogen, a precursor or a large ligand, or was on Mo or a silicide.", "In all 26 whole reactions that were checked against tabulated enthalpies (of metal halides, carbonyls and RuO₄), all four methods put the way from the gaseous precursor to the film too far uphill, by a mean 1.6 to 1.9 eV a molecule (47% to 57% of the mean size). Their spread doesn't show this error, and how it's shared among the steps is unknown.", "That check is of clean faces. Among spectators only two values were checked, water's binding among O on Ru and CO's barrier to burning among O on Rh (with 0.44 of a layer, against the measured 0.5), and the mean absolute error was 0.18 eV (20% of the mean size) in rev-vdW-DF2, 0.33 (37%) in r²SCAN+rVV10, 0.18 (21%) in optB88-vdW and 0.27 (30%) in RPBE. These are too few for a pass.", "A lower arrangement may exist. A fragment that is no step's reactant has seldom had such a start.", "Of 161 random states and tops on covered faces, a search twice as long from another seed found one lower by over 0.1 eV for 29 (18%), by 1.12 eV at most, and only a higher one for 25. It found one for 1 of the 2 that had none.", "In 14 random cases with no spin in the narrower cells, VASP's r²SCAN+rVV10 gave the saddles' heights over their two ends within 0.008 eV of this program's on average (1.0% of their mean size), and 0.04 eV at worst."], "outcome": "The top is a saddle that was converged on DFT's forces, with a negative curvature along its mode. DFT relaxations from its two sides gave the structures before and after it. Those could stop at 0.05 eV/Å, so either may be a shelf and no true minimum.", "top_above_the_reactants_eV": {"covered": {"rev-vdW-DF2": 0.67, "r²SCAN+rVV10": 0.75, "optB88-vdW": 0.79, "RPBE": 0.81, "range": "0.14 eV, 19% of their mean size (0.12 eV without RPBE)"}, "clean": {"rev-vdW-DF2": 0.25, "r²SCAN+rVV10": 0.36, "optB88-vdW": 0.22, "RPBE": -0.08}}, "top_above_the_free_molecule_eV": {"covered": {"rev-vdW-DF2": -1.71, "r²SCAN+rVV10": -2.15, "optB88-vdW": -1.77, "RPBE": 1.95, "range": "4.10 eV, 216% of their mean size (0.44 eV without RPBE)", "signs": "differ, but only by RPBE's"}, "clean": {"rev-vdW-DF2": -3.06, "r²SCAN+rVV10": -3.59, "optB88-vdW": -3.01, "RPBE": -0.04}}, "rise_of_the_top_from_the_clean_face_eV": {"rev-vdW-DF2": 1.34, "r²SCAN+rVV10": 1.44, "optB88-vdW": 1.24, "RPBE": 1.99, "range": "0.75 eV, 50% of their mean size (0.20 eV without RPBE)", "signs": "agree"}, "entrance": "PET-MAD pressed the molecule through the layer onto the slab and lifted it off in several ways, and DFT relaxed only the highest point of the lowest one or two, with the height of its centre held and springs that keep its bonds from stretching far, which can raise it. A point whose layer then moved by over 0.8 Å is passed over, so the easiest way in may be lower. It lay 5.3 Å from the slab, and at -0.62 eV against the free molecule in rev-vdW-DF2. So no clear barrier over the gas was seen, but the potential may hide one further in. The layer moved by up to 0.3 Å in that relaxation, so a point further in may lie higher.", "rates": {"about": "By transition-state theory, at kT/h over the highest in free energy of the top and the two sides, with no tunnelling, diffusion or count of equivalent paths. Where two fragments meet, a constant is per site, and is to be multiplied by both coverages. The adsorbate's atoms vibrate harmonically on a rigid slab, with imaginary modes and those under 50 cm⁻¹ raised to that, which understates the entropy of what is loosely bound. They leave out the layer's own vibrations and the entropy of its arrangements. The products apart have no energy here, so no rise to them is counted.", "°C": [200, 300, 400], "forward": {"rev-vdW-DF2_zero_point_change_to_the_top_eV": -0.18, "rev-vdW-DF2_prefactor_over_the_top_at_300_°C_per_s": "3.0e+13", "log10_rate_constant_per_s": {"rev-vdW-DF2": [8.1, 9.1, 9.9], "r²SCAN+rVV10": [7.3, 8.5, 9.3], "optB88-vdW": [6.9, 8.1, 9.0], "RPBE": [6.7, 7.9, 8.9], "range": [1.4, 1.2, 1.0], "range_without_RPBE": [1.2, 1.0, 0.9]}}, "from_the_gas": {"about": "Of an ideal gas that is trapped at every collision, and then either leaves or takes this step, on 15 sites a nm². It assumes a free way to where the path begins, which may be a ready hole in the layer, so the real chance may be orders of magnitude lower.", "collisions_per_site_and_s_at_10_Pa": [5000.0, 4500.0, 4200.0], "log10_chance_per_collision_if_the_way_in_is_free": {"rev-vdW-DF2": [0.0, 0.0, 0.0], "r²SCAN+rVV10": [0.0, 0.0, 0.0], "optB88-vdW": [0.0, 0.0, 0.0], "RPBE": [-24.9, -21.3, -18.8], "range": [24.9, 21.3, 18.8], "range_without_RPBE": [0.0, 0.0, 0.0]}}}, "in_rev-vdW-DF2": {"apart": {"Rh(MeCp)(chd)*": "Rh to 3 Rh; C to 1 Rh (×3)"}, "along_the_path": {"before": {"eV_against_the_top_on_the_structures_mesh": -0.37, "parting_C21–H23_Å": 1.13, "bonded": "Rh to 3 Rh; C to 1 Rh (×3)"}, "top": {"eV_against_the_top_on_the_structures_mesh": 0.0, "parting_C21–H23_Å": 1.65, "bonded": "Rh to 3 Rh; C to 1 Rh (×3)"}, "after": {"eV_against_the_top_on_the_structures_mesh": -0.45, "parting_C21–H23_Å": 2.74, "bonded": "Rh to 3 Rh; C to 1 Rh (×3); H to 2 Rh"}}, "at_the_top": {"bonds_to_the_slab_Å": {"Rh1–Rh(s)": [2.58, 2.72, 2.73], "C9–Rh(s)": [2.25], "C11–Rh(s)": [2.21], "C13–Rh(s)": [2.14]}, "own_bonds_Å": {"Rh1–C6": 2.34, "C2–C6": 1.49, "Rh1–C7": 2.2, "C6–C7": 1.44, "C7–C9": 1.46, "C9–C11": 1.43, "C6–C13": 1.47, "C11–C13": 1.48, "Rh1–C17": 2.39, "C15–C17": 1.45, "Rh1–C19": 2.12, "C17–C19": 1.41, "Rh1–C21": 2.31, "C19–C21": 1.44, "Rh1–H23": 1.62, "C21–C24": 1.5, "C15–C27": 1.35, "C24–C27": 1.49}, "bader_charge_e": 0.73, "bader_charges_e": {"Rh1": 0.27, "C2": 0.04, "C6": -0.05, "C7": -0.08, "C9": -0.08, "C11": -0.09, "C13": -0.1, "C15": -0.01, "C17": -0.05, "C19": -0.07, "C21": -0.05, "C24": 0.04, "C27": -0.02}, "work_function_eV": {"the_layer_alone": 6.81, "with_it": 5.43}, "wavenumbers_cm-1": "769i 62 63 70 82 93 99 114 119 146 154 170 180 214 239 303 309 340 350 362 436 474 552 559 562 585 590 614 703 762 773 817 838 842 843 876 880 891 911 933 939 964 966 971 974 989 996 1034 1051 1106 1126 1155 1158 1165 1197 1265 1304 1304 1317 1337 1353 1362 1390 1400 1412 1425 1438 1447 1597 1800 2864 2931 2960 3005 3011 3020 3040 3046 3059 3075 3092 3104 3119 3138", "to_the_nearest_spectators_Å": ["H14–O(l) 2.36", "H18–O(l) 2.36", "H10–O(l) 2.42"], "structure_Å": "Rh1 0.00 0.00 1.57; C2 1.25 2.22 3.60; H3 2.12 2.64 4.12; H4 0.55 1.83 4.35; H5 0.77 3.06 3.07; C6 1.71 1.15 2.66; C7 1.71 -0.26 2.93; H8 1.37 -0.69 3.87; C9 2.70 -0.91 2.08; H10 3.14 -1.88 2.30; C11 3.34 0.11 1.30; H12 4.36 0.04 0.94; C13 2.69 1.41 1.59; H14 3.26 2.34 1.59; C15 -1.04 -0.76 4.47; H16 -0.56 -1.29 5.30; C17 -1.07 -1.41 3.17; H18 -0.73 -2.44 3.08; C19 -1.85 -0.86 2.13; H20 -2.22 -1.47 1.30; C21 -2.16 0.54 2.22; H22 -2.81 0.94 1.44; H23 -0.92 1.33 1.45; C24 -2.30 1.18 3.57; H25 -3.39 1.24 3.77; H26 -1.98 2.23 3.55; C27 -1.64 0.43 4.68; H28 -1.66 0.87 5.68; Rh(s) -0.55 -0.09 -0.95; Rh(s) 1.38 1.66 -0.09; Rh(s) 1.96 -0.96 -0.05; O(l) 3.67 4.65 1.42; O(l) -1.10 -4.09 1.43; O(l) 5.22 -2.76 1.42"}}, "notes": ["On the clean face, the reactants are still whole on both sides of the saddle, so it only changes how they're bound.", "Where a top lies below the reactants or the products, the barrier is only the rise to the higher of those.", "In RPBE the reactant lies above the free molecule at this structure, so barriers and rates from that state mean little there."], "doubts": ["Some of these results are doubtful; see the notes after them."], "notes_on_the_results": {"doubts": ["Rh(MeCp)(chd)* on the clean face has a ring that lies on the slab, and holds its Rh by only one carbon, so it's well on the way to splitting."]}, "run_times": ["a search for a fragment's layers with the learned potential PET-MAD (192 atoms): 8,826 s on 16 vCPUs (AMD EPYC).", "anneals by molecular dynamics, and relaxations with a learned potential, and not DFT (146 atoms): 90 s on one shared H100.", "relaxations with a learned potential, and not DFT (146 atoms): 2 s on one shared H100.", "rev-vdW-DF2 relaxation of a slab in our DFT code, 4 runs (146 atoms): 480 to 1,630 s each on 16 vCPUs (AMD EPYC, Intel Xeon).", "rev-vdW-DF2 single point on a slab in our DFT code, with a search for lower electronic states, 4 runs (146 to 174 atoms): 110 to 1,161 s each on 16 vCPUs (AMD EPYC, Intel Xeon).", "a search for a fragment's poses with the learned potential PET-MAD (148 atoms): 2,821 s on 16 vCPUs (AMD EPYC).", "a search for a step's saddles with the learned potential PET-MAD, 2 runs (148 to 174 atoms): 4,512 to 4,878 s each on 16 vCPUs (AMD EPYC, Intel Xeon).", "a search for a fragment's poses among spectators with the learned potential PET-MAD (174 atoms): 2,125 s on 16 vCPUs (AMD EPYC).", "rev-vdW-DF2 search for a saddle and its ends in our DFT code, with the learned potential PET-MAD choosing the steps (174 atoms): 4,176 s on 16 vCPUs (Intel Xeon).", "r²SCAN+rVV10 single point on a slab in our DFT code, with a search for lower electronic states, 2 runs (146 to 174 atoms): 307 to 758 s each on 16 vCPUs (AMD EPYC, Intel Xeon).", "optB88-vdW single point on a slab in our DFT code, with a search for lower electronic states, 2 runs (146 to 174 atoms): 131 to 289 s each on 16 vCPUs (AMD EPYC, Intel Xeon).", "RPBE single point on a slab in our DFT code, with a search for lower electronic states, 2 runs (146 to 174 atoms): 167 to 243 s each on 16 vCPUs (Intel Xeon).", "rev-vdW-DF2 force constants of an adsorbate by finite differences in our DFT code, 5 runs (174 atoms): 1,824 to 3,274 s each on 16 vCPUs (AMD EPYC, Intel Xeon)."]}